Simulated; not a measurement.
{"formula": "LaPtZn2", "space_group": "Cmcm", "property": "Bader charges", "method": {"name": "r²SCAN, with Bader's analysis of the density", "program": "our DFT code", "known_error": "In our tests on over 100 crystals, our DFT code's and VASP's mean charges of an element differed by 0.01 e in the median, and by about 0.3 e at most, in perchlorates, where our DFT code's match a calculation with all the electrons."}, "notes": ["A Bader charge is not an oxidation state: in a salt it's usually smaller, and in an alloy it also counts how the atoms share the space.", "Our own script averages the atoms' charges, and gives any maximum of the density on a bond between two like atoms of a non-metal or metalloid to those atoms.", "Electrons between the atoms, as in an electride, count as an atom's unless the density has a maximum there.", "The values leave out spin–orbit coupling."], "structure": {"cell": {"a": 4.268, "b": 10.058, "c": 7.479}, "sites": [["La", "4c", 0, 0.0699, 0.25], ["Pt", "4c", 0, 0.786, 0.25], ["Zn", "8f", 0, 0.3528, 0.0561]], "relaxed_in": "r²SCAN", "starting_structure": "a calculated one from the Alexandria database"}, "values": {"mean_charges_e": {"La": 1.48, "Pt": -1.42, "Zn": -0.03}, "mean_basin_volumes_Å3": {"La": 21.8, "Pt": 24.4, "Zn": 17.0}}, "ground_state": {"method": "r²SCAN", "program": "our DFT code", "energy_above_hull_meV_per_atom": 11, "magnetic_order": "none"}, "run_times": {"this_property": ["Our DFT code, r²SCAN single point with Bader charges (8 atoms, 600 k-points): 37 s on 4 vCPUs (AMD EPYC)."]}}